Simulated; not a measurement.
{"formula": "Y2MgCo2", "space_group": "Cmmm", "property": "Bader charges", "method": {"name": "r²SCAN, with Bader's analysis of the density", "program": "our DFT code", "known_error": "In our tests on over 100 crystals, our DFT code's and VASP's mean charges of an element differed by 0.01 e in the median, and by about 0.3 e at most, in perchlorates, where our DFT code's match a calculation with all the electrons."}, "notes": ["A Bader charge is not an oxidation state: in a salt it's usually smaller, and in an alloy it also counts how the atoms share the space.", "Our own script averages the atoms' charges, and gives any maximum of the density on a bond between two like atoms of a non-metal or metalloid to those atoms.", "Electrons between the atoms, as in an electride, count as an atom's unless the density has a maximum there.", "The remaining notes are on the crystal's structure and ground state.", "r²SCAN puts the magnetic metals Cr, Fe and Co too low in energy beside many of their compounds, so one that has been made can seem unstable, most of all where that element is among its competing phases.", "r²SCAN can give a metal moments that are too large, or that the real one lacks, and can choose the wrong order."], "structure": {"cell": {"a": 3.845, "b": 14.273, "c": 3.96}, "sites": [["Y", "4i", 0, 0.1408, 0], ["Mg", "2c", 0.5, 0, 0.5], ["Co", "4j", 0, 0.2889, 0.5]], "relaxed_in": "r²SCAN", "starting_structure": "a guess, made by putting other elements into another crystal's structure, and relaxing or resizing it with learned potentials"}, "values": {"mean_charges_e": {"Y": 1.46, "Mg": 0.15, "Co": -1.53}, "mean_basin_volumes_Å3": {"Y": 18.3, "Mg": 23.1, "Co": 24.5}}, "ground_state": {"method": "r²SCAN", "program": "our DFT code", "energy_above_hull_meV_per_atom": 4, "magnetic_order": "antiferromagnetic"}, "run_times": {"this_property": ["Our DFT code, r²SCAN single point with Bader charges (10 atoms, 540 k-points, spin-polarised): 28 s on 16 vCPUs (AMD EPYC)."]}}